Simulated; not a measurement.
{"formula": "Cs2Li3I5", "space_group": "C2/m", "property": "lattice thermal conductivity", "of": {"temperature_K": 300}, "method": {"name": "the phonons' Boltzmann equation with three-phonon, four-phonon and isotope scattering, and wave-like tunnelling between branches, on forces from r²SCAN+rVV10", "program": "The DFT code, phono3py 4.13 and FourPhonon 1.3, with our own scripts for the force constants", "known_error": "In our tests near 300 K, some in PBEsol, crystals that were too anharmonic for this method or had imaginary modes came out at 0.3 to 4 times the measured value."}, "notes": ["The crystal is taken as perfectly ordered, and any mixing of its elements on one kind of site, as in a solid solution, would usually lower the conductivity, and greatly if their masses differ widely.", "An element's sites are numbered in the order in which the structure lists them.", "Wavevectors q are in the reciprocal axes of the conventional cell.", "The values leave out spin–orbit coupling.", "The remaining notes are on the crystal's structure and ground state.", "The gap of a halide in r²SCAN+rVV10 is typically 25 to 35% too narrow, by our tests.", "With spin–orbit coupling a gap in r²SCAN+rVV10 is usually too narrow, so it needn't be nearer the real one than the gap without."], "caution": "Some of these results are doubtful; see the notes after them.", "values": {"conductivity_W_per_m_K": null}, "structure": {"cell": {"a": 16.652, "b": 4.653, "c": 10.834, "beta": 115.58}, "sites": [["Cs", "4i", 0.1841, 0, 0.7256], ["Li", "2a", 0, 0, 0], ["Li", "4i", 0.4489, 0, 0.7071], ["I", "2d", 0, 0.5, 0.5], ["I", "4i", 0.1418, 0, 0.3079], ["I", "4i", 0.3972, 0, 0.0588]], "relaxed_in": "r²SCAN+rVV10", "starting_structure": "a calculated one from the Materials Project"}, "ground_state": {"method": "r²SCAN+rVV10", "program": "dft", "energy_above_hull_meV_per_atom": 0, "magnetic_order": "none"}, "notes_on_the_results": {"notes": ["The conductivity isn't settled, since in displacements as large as thermal motion's at 300 K the cubic forces are 32.5% of the harmonic ones, and we trust force constants of the lattice at rest only up to 30%. The fitted force constants give no imaginary phonon.", "Its phonons' widths are on average 29.7% of their frequencies, counting none as over 100%, where we trust this perturbation theory only up to 8%. Without four-phonon scattering, whose calculated rates are unsure once they are so high, the mean width would be 17.7%. The solution itself came to 0.25 W/(m K), as a mean over directions. That and the figures below may be far off, and count as no values. In our tests, crystals that were too anharmonic mostly came out at 0.4 to 0.9 times their measured conductivities, but CuI at 4 times. The force constants were fitted to the forces in 142 randomly displaced supercells, with Born charges found by perturbation theory with r²SCAN.", "By direction, the solution came to 0.28 W/(m K) along a, 0.23 along b and 0.22 along c, and its principal values are 0.22, 0.23 and 0.29. The lowest lies 2° from c.", "The heat capacity is 1.05 MJ/(m³ K). In displacements as large as classical thermal motion's, the cubic forces are 33% of the harmonic ones. The strongest bonds set that figure, which says little of a loosely held atom. Over all the modes, most of which carry little heat, the phonons' widths are on average 29.7% of their frequencies, and would be 17.7% without four-phonon scattering. Four-phonon collisions make 33% of the scattering of those that carry the heat.", "Half of the heat is carried by phonons below 17 cm⁻¹, and nine tenths below 68, in a spectrum that reaches 333 and whose widest gap runs from 193 to 274. Half is carried by free paths of over 5.6 nm, in modes that hold 0.57% of the heat capacity. Half is carried by phonons that are faster than 1.3 km/s, and half by those that live longer than 3.9 ps. These medians follow whichever modes still carry the heat, so more scattering can raise them.", "By frequency, in steps of 20 cm⁻¹ from zero, the shares of the heat are 57, 19, 12, 6, 2, 0 and 0%, with 5% above 140. By branch, counted from the lowest at each wavevector, the first 6 carry 23, 24, 23, 2, 2 and 1%, and the other 24 together 25%.", "These are the 8 modes with the largest shares of the heat on this mesh of 1,050 wavevectors, each with its number of equivalent wavevectors, its frequency, speed and lifetime, and their joint share: branch 3 at q = (1/5, 0, 0), ×2, 11 cm⁻¹, 2.4 km/s, 34 ps, 5.6%; branch 3 at q = (1/5, 0, −1/7), ×2, 12 cm⁻¹, 2.3 km/s, 16 ps, 2.6%; branch 1 at q = (1/5, 0, 0), ×2, 6 cm⁻¹, 1.4 km/s, 42 ps, 2.5%; branch 3 at q = (0, 0, 1/7), ×2, 12 cm⁻¹, 2.3 km/s, 14 ps, 2.3%; branch 2 at q = (0, 0, 1/7), ×2, 7 cm⁻¹, 1.4 km/s, 35 ps, 2.2%; branch 2 at q = (1/5, 0, 0), ×2, 7 cm⁻¹, 1.6 km/s, 27 ps, 1.9%; branch 2 at q = (0, 1/15, 0), ×2, 8 cm⁻¹, 1.6 km/s, 18 ps, 1.6%; branch 1 at q = (1/5, 0, −1/7), ×2, 6 cm⁻¹, 1.2 km/s, 32 ps, 1.4%. The modes nearest Γ also stand for the longer waves that the mesh misses, so their shares, and those of the lowest frequencies, depend on the mesh. The four-phonon rates are sampled at random, so the lifetime and share of a mode that is scattered mostly that way can be far off.", "It would be 31% higher without four-phonon scattering, 1% higher with one isotope of each element, and the same by relaxation times. Tunnelling between modes gives 51% of it, or 0.13 W/(m K), which is left out of the shares of the heat above. Our own correction for the longest sound waves, which phono3py's mesh samples poorly, gives 7% of the conductivity. In grains of 100 nm, whose walls scatter every phonon, it is 0.23 W/(m K), or 92% as much. That includes 0.13 W/(m K) of tunnelling, which was calculated again with the walls' scattering added to the modes' widths. Of the heat in those grains, tunnelling aside, half is carried below 20 cm⁻¹ and nine tenths below 72, and the lowest three branches carry 65%. With tunnelling, the conductivity within such a grain is 0.25 W/(m K) along a, 0.22 along b and 0.20 along c. Tunnelling isn't calculated again for the mean values without four-phonon scattering and with one isotope of each element, but is held at 0.13 W/(m K).", "By the fitted force constants, the lowest optical mode at Γ is 29 cm⁻¹, moving the atoms mostly along b, with 81% of its kinetic energy on I (73% on I3) and 19% on Cs; and the lowest mode of the waves that double the cell, at q = (0, 0, 1/2), is 18 cm⁻¹, moving the atoms mostly along b, with 60% of its kinetic energy on I (23% on I3 and 21% on I1) and 39% on Cs. Under 40 cm⁻¹ the fit can be off by tens of cm⁻¹, and can hide a weak instability. A mode can be low because its atoms are heavy, so these shares needn't show which atom is held most loosely.", "At 300 K its phonons are strongly damped. Heat then also shifts their frequencies, which is left out, and can change the value by a third or more.", "A separate calculation of its harmonic spectrum, by frozen waves, found no imaginary mode at its own wavevectors."]}, "run_times": {"this_property": ["Drawing of randomly displaced supercells: 2 s on 4 vCPUs (AMD EPYC).", "r²SCAN+rVV10 single point, 118 runs: from 7 s (30 atoms, 6 k-points) to 22 s (50 atoms, 2×2×2 k-mesh) on 16 vCPUs (AMD EPYC), summing to 21 min.", "r²SCAN+rVV10 single point, 28 runs: from 11 s (30 atoms, 2 k-points) to 21 s (30 atoms, 4 k-points) on 4 vCPUs (AMD EPYC), summing to 7.7 min.", "r²SCAN DFPT permittivity and Born charges with their ground state (10 atoms, 30 k-points, further k-points of its own for the field's response): 32 s on 16 vCPUs (AMD EPYC).", "phono3py and FourPhonon, phonon Boltzmann transport with three-phonon scattering and randomly sampled four-phonon processes, after a fit of force constants to given forces (10 atoms, 1,050 three-phonon q-points): 5.8 min on 16 vCPUs (AMD EPYC).", "Together these used 7.9 vCPU-hours."]}}